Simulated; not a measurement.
{"material": "amorphous B₆₅Si₂₄Al₁₁ oxide", "family": "silicate glasses and oxynitrides", "design": {"base": "B", "second": "Al", "second_percent": 11, "third": "Si", "third_percent": 24, "fourth": null, "fourth_percent": 0, "nitrogen": 0}, "nominal_atomic_percent": {"Al": 4.2, "B": 24.81, "O": 61.83, "Si": 9.16}, "method": "One cell of this glass, which learned potentials quenched from the melt and DFT then relaxed. One cell's values scatter about the glass's. Springs kept the hot anions from pairing. So fast a quench leaves more disorder than a real glass has, and the composition may really crystallise or unmix. VASP then calculated the cells in r²SCAN+rVV10 at one k-point, without spin. A cell counts as relaxed if no force is over 0.15 eV/Å. A learned potential proposes how the ions follow a strain or a field, and directions in which it slides are pinned. That can leave one cell's modulus a fifth too high. The moduli are Voigt's averages, an upper bound. Neighbours are counted within 1.32 times the cation's usual distance to its three nearest anions, and their means are over the cations. The mean bond length averages each kind of bond's median. The formation energy is from the elements' crystals and molecules, whose runs had their own cutoff and k-meshes, with no correction. The electrons' responses are plain r²SCAN's. The spectrum is of independent electrons on a finer mesh, with the empty bands raised by HSE06's shift. Tauc's line is fitted where α is 30,000 to 200,000 per cm, and no gap is given where it ends well below the cells' lowest transitions. The index is at 633 nm, from ε∞ in a finite field, with that spectrum's dispersion.", "check_against_measurements": {"summary": "Against measurements on dense films and bulk glasses of oxides and oxynitrides, this method's mean error, and its root-mean-square error in a change, were: density 1% low and 5% (45 cases); Young's modulus 18% low and 21% (29 cases); index 1% high and 3% (34 cases); dielectric constant κ 3% low and 37% (76 cases); Tauc gap 13% low and 23% (31 cases, and 1 with no value). Over amorphous materials of all sorts, they were 1% high and 2% for 50 bond lengths, and 1% high and 13% for 53 coordination numbers. No formation energy or thermal conductivity was compared.", "properties": {"density": {"bar": "met", "least_change_taken_as_resolved": "12%"}, "Young's modulus": {"bar": "missed, with an error in a change of 21% (23% among films), against a bar of 11% and 64% for predicting no change", "least_change_taken_as_resolved": "26%"}, "refractive index": {"bar": "missed, with an error in a change of 4.1% among films, against a bar of 3.5% and 19% for predicting no change", "least_change_taken_as_resolved": "7%"}, "dielectric constant κ": {"bar": "missed, with an error in a change of 37% (45% among films), against a bar of 15% and 90% for predicting no change", "least_change_taken_as_resolved": "57%"}, "Tauc gap": {"bar": "missed, with an error in a change of 23%, against a bar of 9% and 39% for predicting no change", "least_change_taken_as_resolved": "26%"}, "mean bond length": {"bar": "missed, with an error in a change of 2.7% among films, against a bar of 2% and 22% for predicting no change", "least_change_taken_as_resolved": "4%"}, "mean coordination number": {"bar": "missed, with an error in a change of 13% (15% among films), against a bar of 10% and 69% for predicting no change", "least_change_taken_as_resolved": "17%"}}}, "atoms_in_the_cell": {"Al": 4, "B": 24, "O": 60, "Si": 9}, "density_g_per_cm3": 2.012, "youngs_modulus_gpa": 39.025, "mean_coordination": 3.351, "mean_bond_length_angstrom": 1.486, "formation_energy_ev_per_atom": -2.688, "static_dielectric_constant": 4.002, "refractive_index": 1.475, "tauc_gap_ev": 7.717, "bulk_modulus_gpa": 27.858, "shear_modulus_gpa": 15.406, "electronic_dielectric_constant": 2.152, "hse06_gap_between_levels_at_gamma_ev": 6.706, "failures": [], "structure_from_the_learned_potential": {"cubic_cell_side_angstrom": 10.875, "positions_angstrom": {"Al": [[5.114, 2.039, 8.069], [0.465, 5.548, 5.627], [6.144, 9.258, 4.701], [10.387, 7.377, 7.691]], "B": [[3.373, 9.266, 4.635], [8.23, 9.041, 6.695], [8.502, 10.34, 0.441], [2.573, 4.275, 4.51], [1.412, 1.049, 9.319], [4.67, 4.961, 5.45], [7.48, 6.868, 6.071], [3.179, 10.316, 9.56], [7.491, 3.252, 7.627], [4.575, 1.095, 10.846], [2.126, 10.636, 2.853], [4.609, 3.19, 3.897], [10.223, 6.723, 2.052], [3.039, 4.256, 0.713], [5.245, 3.32, 10.704], [8.362, 2.728, 3.365], [0.829, 8.623, 2.119], [6.6, 10.805, 6.92], [2.984, 3.526, 7.711], [8.901, 8.306, 9.844], [1.608, 8.106, 6.019], [0.679, 2.709, 7.534], [5.292, 1.148, 2.48], [6.815, 10.002, 2.382]], "O": [[6.564, 3.499, 10.707], [5.282, 5.674, 6.433], [1.013, 9.875, 2.594], [0.601, 1.767, 8.507], [7.736, 6.318, 7.296], [7.169, 8.256, 6.009], [8.194, 1.954, 2.264], [3.108, 10.237, 3.685], [7.853, 10.219, 7.214], [9.951, 7.664, 9.325], [3.089, 8.985, 9.412], [5.336, 4.092, 4.646], [3.259, 3.376, 3.713], [6.172, 3.379, 7.834], [1.233, 1.013, 10.668], [4.056, 10.783, 10.514], [7.169, 9.077, 3.28], [2.429, 9.092, 5.64], [3.492, 7.052, 7.771], [9.182, 2.262, 4.354], [5.966, 0.578, 7.923], [7.599, 7.986, 9.45], [10.796, 2.127, 1.734], [2.57, 5.513, 0.921], [10.622, 2.711, 6.544], [1.632, 3.684, 7.541], [0.004, 6.137, 0.999], [4.737, 2.163, 9.923], [9.424, 8.473, 6.724], [6.112, 10.689, 5.677], [3.687, 4.545, 8.337], [8.36, 3.118, 8.678], [4.383, 4.16, 0.424], [1.674, 6.849, 9.771], [9.104, 0.68, 0.218], [10.697, 5.783, 7.189], [7.595, 6.25, 4.866], [1.082, 7.162, 5.247], [1.232, 8.145, 7.472], [7.353, 10.253, 1.158], [2.243, 3.163, 0.798], [5.269, 2.113, 3.427], [9.239, 6.06, 2.729], [1.754, 8.032, 1.285], [4.537, 8.616, 4.649], [2.257, 0.983, 2.248], [9.695, 4.738, 5.006], [3.311, 5.076, 5.374], [9.125, 9.275, 10.766], [3.594, 2.398, 7.326], [4.975, 1.503, 1.188], [7.988, 3.261, 6.363], [1.258, 4.412, 4.543], [5.736, 10.79, 2.797], [2.398, 0.263, 8.791], [7.822, 3.994, 3.396], [5.677, 6.237, 8.947], [10.551, 7.977, 2.481], [8.043, 5.448, 9.801], [9.13, 3.377, 0.24]], "Si": [[9.313, 2.012, 1.089], [7.268, 6.513, 8.87], [1.403, 1.837, 1.174], [8.015, 3.863, 10.074], [8.539, 5.325, 3.956], [9.413, 3.194, 5.653], [4.542, 5.838, 7.877], [1.482, 6.627, 0.495], [2.369, 7.773, 8.646]]}}, "structure_relaxed_by_dft": {"cubic_cell_side_angstrom": 10.925, "positions_angstrom": {"Al": [[5.154, 2.069, 8.089], [0.47, 5.555, 5.661], [6.15, 9.246, 4.79], [10.427, 7.373, 7.727]], "B": [[3.374, 9.308, 4.684], [8.248, 9.032, 6.746], [8.543, 10.395, 0.435], [2.587, 4.293, 4.534], [1.425, 1.093, 9.373], [4.691, 4.995, 5.478], [7.494, 6.854, 6.118], [3.168, 10.385, 9.567], [7.526, 3.298, 7.666], [4.611, 1.096, 10.842], [2.151, 10.679, 2.878], [4.647, 3.26, 3.867], [10.269, 6.759, 2.068], [3.042, 4.243, 0.695], [5.265, 3.332, 10.731], [8.43, 2.747, 3.4], [0.852, 8.644, 2.117], [6.628, 10.829, 6.985], [3.022, 3.563, 7.699], [8.921, 8.351, 9.842], [1.601, 8.118, 6.055], [0.698, 2.769, 7.574], [5.365, 1.197, 2.446], [6.866, 10.053, 2.45]], "O": [[6.587, 3.502, 10.762], [5.288, 5.744, 6.451], [1.068, 9.893, 2.58], [0.641, 1.888, 8.608], [7.755, 6.304, 7.343], [7.174, 8.246, 6.069], [8.264, 1.965, 2.303], [3.112, 10.295, 3.747], [7.871, 10.211, 7.272], [9.97, 7.675, 9.351], [3.025, 9.055, 9.436], [5.365, 4.153, 4.648], [3.288, 3.434, 3.7], [6.2, 3.414, 7.855], [1.257, 0.99, 10.725], [4.087, 10.84, 10.489], [7.153, 9.109, 3.361], [2.425, 9.106, 5.684], [3.502, 7.105, 7.835], [9.235, 2.289, 4.409], [6.025, 0.612, 7.972], [7.617, 8.011, 9.462], [10.85, 2.123, 1.723], [2.548, 5.495, 0.882], [10.662, 2.739, 6.607], [1.674, 3.719, 7.492], [10.914, 6.157, 1.01], [4.767, 2.182, 9.932], [9.44, 8.452, 6.766], [6.116, 10.684, 5.75], [3.711, 4.583, 8.349], [8.38, 3.153, 8.734], [4.389, 4.156, 0.404], [1.654, 6.882, 9.815], [9.112, 0.708, 0.22], [10.755, 5.781, 7.228], [7.63, 6.25, 4.908], [1.078, 7.169, 5.281], [1.214, 8.148, 7.507], [7.468, 10.238, 1.242], [2.265, 3.137, 0.791], [5.313, 2.214, 3.341], [9.298, 6.106, 2.777], [1.771, 8.016, 1.299], [4.535, 8.641, 4.691], [2.266, 0.978, 2.265], [9.758, 4.769, 5.036], [3.323, 5.055, 5.444], [9.14, 9.371, 10.707], [3.644, 2.432, 7.334], [5.023, 1.477, 1.138], [8.04, 3.328, 6.407], [1.27, 4.435, 4.564], [5.831, 10.917, 2.821], [2.397, 0.307, 8.813], [7.895, 4.018, 3.414], [5.694, 6.262, 8.98], [10.604, 8.023, 2.474], [8.05, 5.47, 9.87], [9.151, 3.394, 0.261]], "Si": [[9.355, 2.026, 1.101], [7.288, 6.524, 8.915], [1.414, 1.823, 1.18], [8.04, 3.882, 10.139], [8.592, 5.353, 3.987], [9.467, 3.232, 5.703], [4.554, 5.887, 7.908], [1.473, 6.627, 0.488], [2.349, 7.807, 8.692]]}}, "run_times": ["melt and quench on the learned potential PET-MAD-S 1.6 (with VASP's single points, to correct its pressure), 6 runs (97 to 102 atoms): 4,112 to 6,960 s each on 4 vCPUs (AMD EPYC, Intel Xeon).", "r²SCAN+rVV10 relaxation in VASP, 6 runs (97 to 102 atoms): 311 to 731 s each on 16 vCPUs (AMD EPYC, Intel Xeon).", "r²SCAN response to a field in VASP, 4 runs (97 atoms): 1,112 to 1,665 s each on 16 vCPUs (AMD EPYC, Intel Xeon).", "r²SCAN response to a field in VASP (again, by damped steps, as the Born charges had missed their sum rule), 4 runs (97 atoms): 1,707 to 2,122 s each on 16 vCPUs (AMD EPYC).", "r²SCAN+rVV10 force constants in VASP, 4 runs (97 atoms): 498 to 729 s each on 16 vCPUs (AMD EPYC, Intel Xeon).", "r²SCAN+rVV10 elastic constants in VASP, 5 runs (97 atoms): 807 to 1,381 s each on 16 vCPUs (AMD EPYC, Intel Xeon).", "HSE06 levels in VASP, 4 runs (97 atoms): 94 to 146 s each on 16 vCPUs (AMD EPYC, Intel Xeon).", "r²SCAN optical spectrum in VASP, 4 runs (97 atoms): 239 to 523 s each on 16 vCPUs (AMD EPYC, Intel Xeon).", "r²SCAN+rVV10 elastic constants in VASP, with no result: 906 s on 16 vCPUs (AMD EPYC)."]}